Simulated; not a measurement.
{"formula": "Ba2Sr2CaTi5O15", "space_group": "Pm", "property": "electric field gradients and quadrupole couplings", "method": {"name": "r²SCAN", "program": "dft", "known_error": "In our tests on 74 crystals, 83 quadrupole couplings of various elements lay typically 10% from the measured ones, and within 25% four times in five, though small ones can be far off."}, "notes": ["The gradients are for atoms at rest. Vzz is the tensor's principal value of largest size. A coupling is the size of eQVzz/h, for the isotope's tabulated quadrupole moment Q (Stone, IAEA, INDC(NDS)-0833, 2021). A site's number counts its element's sites in the structure's order.", "The remaining notes are on the crystal's structure and ground state.", "The gap in r²SCAN is typically 20 to 30% too narrow, by our tests."], "caution": "Some of these results are doubtful; see the notes after them.", "structure": {"cell": {"a": 8.803, "b": 3.916, "c": 8.921, "beta": 88.94}, "sites": [["Ba", "1a", 0, 0, 0], ["Ba", "1a", 0.2025, 0, 0.3991], ["Sr", "1a", 0.3994, 0, 0.7926], ["Sr", "1a", 0.599, 0, 0.19], ["Ca", "1a", 0.7883, 0, 0.5757], ["Ti", "1b", 0.0929, 0.5, 0.6942], ["Ti", "1b", 0.3037, 0.5, 0.089], ["Ti", "1b", 0.5015, 0.5, 0.4948], ["Ti", "1b", 0.6967, 0.5, 0.8871], ["Ti", "1b", 0.8947, 0.5, 0.2972], ["O", "1a", 0.1094, 0, 0.7061], ["O", "1a", 0.3115, 0, 0.1036], ["O", "1a", 0.517, 0, 0.5089], ["O", "1a", 0.7003, 0, 0.9046], ["O", "1a", 0.8968, 0, 0.3156], ["O", "1b", 0.1037, 0.5, 0.2057], ["O", "1b", 0.212, 0.5, 0.9056], ["O", "1b", 0.3102, 0.5, 0.6056], ["O", "1b", 0.419, 0.5, 0.3048], ["O", "1b", 0.5052, 0.5, 1.0025], ["O", "1b", 0.6074, 0.5, 0.7058], ["O", "1b", 0.7124, 0.5, 0.4205], ["O", "1b", 0.7968, 0.5, 0.1163], ["O", "1b", 0.9047, 0.5, 0.8061], ["O", "1b", 1.0014, 0.5, 0.5123]], "relaxed_in": "r²SCAN", "starting_structure": "a calculated one from the Materials Project"}, "values": {"sites": {"Ba1": {"Vzz_1e21_V_per_m2": -1.78, "asymmetry": 0.29, "isotope": "137Ba", "quadrupole_coupling_size_MHz": 10.1, "highest_NQR_line_MHz": 5.14}, "Ba2": {"Vzz_1e21_V_per_m2": -2.53, "asymmetry": 0.26, "isotope": "137Ba", "quadrupole_coupling_size_MHz": 14.4, "highest_NQR_line_MHz": 7.29}, "Sr1": {"Vzz_1e21_V_per_m2": 0.47, "asymmetry": 0.92, "isotope": "87Sr", "quadrupole_coupling_size_MHz": 3.45, "highest_NQR_line_MHz": 0.534}, "Sr2": {"Vzz_1e21_V_per_m2": 1.91, "asymmetry": 0.11, "isotope": "87Sr", "quadrupole_coupling_size_MHz": 14.1, "highest_NQR_line_MHz": 2.34}, "Ca": {"Vzz_1e21_V_per_m2": 0.45, "asymmetry": 0.69, "isotope": "43Ca", "quadrupole_coupling_size_MHz": 0.442, "highest_NQR_line_MHz": 0.09}, "Ti1": {"Vzz_1e21_V_per_m2": -1.04, "asymmetry": 0.32, "Vzz_axis": "along b (towards a neighbouring O)", "isotope": "49Ti", "quadrupole_coupling_size_MHz": 6.21, "highest_NQR_line_MHz": 1.32}, "Ti2": {"Vzz_1e21_V_per_m2": 1.58, "asymmetry": 0.39, "Vzz_axis": "towards a neighbouring O", "isotope": "49Ti", "quadrupole_coupling_size_MHz": 9.46, "highest_NQR_line_MHz": 1.99}, "Ti3": {"Vzz_1e21_V_per_m2": -1.39, "asymmetry": 0.55, "Vzz_axis": "towards a neighbouring O", "isotope": "49Ti", "quadrupole_coupling_size_MHz": 8.28, "highest_NQR_line_MHz": 1.72}, "Ti4": {"Vzz_1e21_V_per_m2": 2.1, "asymmetry": 0.05, "Vzz_axis": "towards a neighbouring O", "isotope": "49Ti", "quadrupole_coupling_size_MHz": 12.5, "highest_NQR_line_MHz": 2.68}, "Ti5": {"Vzz_1e21_V_per_m2": 1.16, "asymmetry": 0.49, "Vzz_axis": "towards a neighbouring O", "isotope": "49Ti", "quadrupole_coupling_size_MHz": 6.93, "highest_NQR_line_MHz": 1.45}, "O1": {"Vzz_1e21_V_per_m2": 2.35, "asymmetry": 0.16, "isotope": "17O", "quadrupole_coupling_size_MHz": 1.46, "highest_NQR_line_MHz": 0.435}, "O2": {"Vzz_1e21_V_per_m2": 2.25, "asymmetry": 0.17, "isotope": "17O", "quadrupole_coupling_size_MHz": 1.39, "highest_NQR_line_MHz": 0.416}, "O3": {"Vzz_1e21_V_per_m2": 2.15, "asymmetry": 0.2, "isotope": "17O", "quadrupole_coupling_size_MHz": 1.33, "highest_NQR_line_MHz": 0.396}, "O4": {"Vzz_1e21_V_per_m2": 2.1, "asymmetry": 0.3, "isotope": "17O", "quadrupole_coupling_size_MHz": 1.3, "highest_NQR_line_MHz": 0.384}, "O5": {"Vzz_1e21_V_per_m2": 2.09, "asymmetry": 0.13, "isotope": "17O", "quadrupole_coupling_size_MHz": 1.3, "highest_NQR_line_MHz": 0.387}, "O6": {"Vzz_1e21_V_per_m2": 2.67, "asymmetry": 0.1, "isotope": "17O", "quadrupole_coupling_size_MHz": 1.65, "highest_NQR_line_MHz": 0.494}, "O7": {"Vzz_1e21_V_per_m2": 1.6, "asymmetry": 0.01, "isotope": "17O", "quadrupole_coupling_size_MHz": 0.993, "highest_NQR_line_MHz": 0.298}, "O8": {"Vzz_1e21_V_per_m2": 2.34, "asymmetry": 0.13, "isotope": "17O", "quadrupole_coupling_size_MHz": 1.45, "highest_NQR_line_MHz": 0.433}, "O9": {"Vzz_1e21_V_per_m2": 1.49, "asymmetry": 0.06, "isotope": "17O", "quadrupole_coupling_size_MHz": 0.924, "highest_NQR_line_MHz": 0.277}, "O10": {"Vzz_1e21_V_per_m2": 2.12, "asymmetry": 0.18, "isotope": "17O", "quadrupole_coupling_size_MHz": 1.31, "highest_NQR_line_MHz": 0.391}, "O11": {"Vzz_1e21_V_per_m2": 1.01, "asymmetry": 0.03, "isotope": "17O", "quadrupole_coupling_size_MHz": 0.624, "highest_NQR_line_MHz": 0.187}, "O12": {"Vzz_1e21_V_per_m2": 1.99, "asymmetry": 0.02, "isotope": "17O", "quadrupole_coupling_size_MHz": 1.23, "highest_NQR_line_MHz": 0.369}, "O13": {"Vzz_1e21_V_per_m2": 1.45, "asymmetry": 0.03, "isotope": "17O", "quadrupole_coupling_size_MHz": 0.9, "highest_NQR_line_MHz": 0.27}, "O14": {"Vzz_1e21_V_per_m2": 2.02, "asymmetry": 0.03, "isotope": "17O", "quadrupole_coupling_size_MHz": 1.25, "highest_NQR_line_MHz": 0.375}, "O15": {"Vzz_1e21_V_per_m2": 1.11, "asymmetry": 0.08, "isotope": "17O", "quadrupole_coupling_size_MHz": 0.688, "highest_NQR_line_MHz": 0.206}}}, "ground_state": {"method": "r²SCAN", "program": "dft", "energy_above_hull_meV_per_atom": 17, "magnetic_order": "none"}, "notes_on_the_results": {"notes": ["Where the asymmetry is near 1, Vzz's sign and axis say little."]}, "run_times": {"this_property": ["r²SCAN single point with electric field gradients (25 atoms, 126 k-points): 22 s on 16 vCPUs (AMD EPYC)."]}}